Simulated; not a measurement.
{"formula": "K2FeC4O4", "space_group": "Fddd", "property": "relaxed structure and formation energy", "method": {"name": "r²SCAN", "program": "dft", "known_error": "On oxides and halides in our tests, it missed measured formation enthalpies by 0.07 eV per atom and volumes by 1% on average. Its competing phases and elements may have used any of our builds. Put on one zero, their energies agreed within 0.13 meV per atom in nine of ten, but about one magnetic run in fifty ended in another state."}, "notes": ["A learned potential took the relaxation's first steps, and DFT finished it. No distortion of lower symmetry was looked for, except any that an order of spins or orbitals brings, so the crystal may be unstable against one.", "The hull is built from a list of measured and predicted phases of these elements, in the same method. Most of those were relaxed by a learned potential and then loosely by DFT, which in a few left the potential's cell as it was.", "In our tests the cohesive energies of 22 transition metals missed by 0.4 eV per atom on average, and a compound carries its elements' errors in proportion.", "Our list of phases has no other structure of this formula, so none was compared.", "The gap in r²SCAN is typically 20 to 30% too narrow, by our tests."], "values": {"formation_energy_eV_per_atom": -0.977, "energy_above_hull_meV_per_atom": 330, "cohesive_energy_eV_per_atom": 5.36, "band_gap_eV": 3.86, "gap_is_direct": false, "least_direct_gap_eV": 3.9, "density_g_per_cm3": 2.23, "volume_Å3_per_atom": 16.65, "magnetic_order": "none", "dimensions_of_bonding": 3, "is_polar": false, "nearest_neighbours_Å": {"C–O": 1.18, "Fe–C": 1.73, "K–O": 2.71}, "neighbours": {"K": "4 O (2 at 2.71 and 2 at 2.85 Å) and 4 C (2 at 3.27 and 2 at 3.39 Å) [2 more C at 3.57 Å]", "Fe": "4 C at 1.73 Å [FeC₄ tetrahedron, angles 101 to 121°]", "C": "1 O at 1.18 Å, 1 Fe at 1.73 Å (O–C–Fe 177°) and 2 K at 3.27 and 3.39 Å", "O": "1 C at 1.18 Å and 2 K at 2.71 and 2.85 Å"}, "shortest_distances_of_other_pairs_Å": {"K–Fe": 3.61, "K–K": 3.98}, "lowest_mixture_of_other_formulas": [{"formula": "K2CO3", "space_group": "P2_1/c", "share_of_atoms": 0.436, "formation_energy_eV_per_atom": -1.914, "structure_is_from": "the Materials Project"}, {"formula": "C", "share_of_atoms": 0.291}, {"formula": "KFeO2", "space_group": "Pbca", "share_of_atoms": 0.145, "formation_energy_eV_per_atom": -1.807, "structure_is_from": "the Materials Project"}, {"formula": "Fe3O4", "space_group": "Fd-3m", "share_of_atoms": 0.127, "formation_energy_eV_per_atom": -1.639, "structure_is_from": "the Materials Project"}], "energy_above_that_mixture_meV_per_atom": 330}, "measured": ["Measured at an unlisted temperature: a = 5.543 Å, b = 11.557 Å and c = 23.072 Å (Teller et al., Journal of the American Chemical Society 99, 1104, 1977; COD 4124469). The relaxed volume is 0.9% smaller. In the measured cell, the relaxed fractional coordinates put every atom within 0.02 Å of its measured place.", "Measured: volume 16.80 Å³/atom (diffraction)."], "structure": {"origin_choice": 2, "cell": {"a": 5.538, "b": 11.521, "c": 22.958}, "sites": [["K", "16g", 0.125, 0.125, 0.4483], ["Fe", "8a", 0.125, 0.125, 0.125], ["C", "32h", 0.0739, 0.3009, 0.3305], ["O", "32h", 0.0327, 0.2552, 0.9501]], "relaxed_in": "r²SCAN", "before_relaxation": {"source": "a measured one from the Crystallography Open Database", "space_group": "Fddd", "origin_choice": 2, "cell": {"a": 5.543, "b": 11.557, "c": 23.072}, "sites": [["K", "16g", 0.125, 0.125, 0.4477], ["Fe", "8a", 0.125, 0.125, 0.125], ["C", "32h", 0.0755, 0.3007, 0.33], ["O", "32h", 0.0316, 0.2549, 0.9496]]}}, "notes_on_the_results": {"notes": ["The formation energy is relative to bcc K, ferromagnetic bcc Fe, graphite and O₂ molecules.", "The relaxed crystal is itself among the listed phases, one from the Materials Project, and the Materials Project or the COD lists a sample in its space group.", "No moments survive from a start with parallel spins.", "The band gap is indirect, from a point near k = (0.56, 0, 0) to Γ. The least direct gap lies at a point near k = (0.6, 0, 0). Here k is in the reciprocal axes of the conventional cell."]}, "run_times": {"relaxation_and_ground_state": ["r²SCAN single point (22 atoms, 32 k-points, spin-polarised): 23 s on 4 vCPUs (AMD EPYC).", "r²SCAN single point (22 atoms, 160 k-points): 10 s on 16 vCPUs (AMD EPYC).", "r²SCAN relaxation (22 atoms, 32 k-points, 5 steps): 9 s on 16 vCPUs (AMD EPYC).", "r²SCAN single point with band energies (22 atoms, 32 k-points, bands at 42 k-points): 10 s on 16 vCPUs (AMD EPYC).", "r²SCAN single point with band energies (22 atoms, 32 k-points, bands at 13 k-points): 15 s on 4 vCPUs (AMD EPYC).", "Together these used 10 vCPU-minutes."]}}